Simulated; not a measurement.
{"formula": "KFeBr3", "space_group": "Pnma", "property": "Bader charges", "method": {"name": "r²SCAN+U+rVV10 (U = 2.5 eV on Fe), with Bader's analysis of the density", "program": "our DFT code", "known_error": "In our tests on over 100 crystals, our DFT code's and VASP's mean charges of an element differed by 0.01 e in the median, and by about 0.3 e at most, in perchlorates, where our DFT code's match a calculation with all the electrons."}, "notes": ["Sites are numbered by element in the order of the structure's list, and are given only where an element's atoms differ by 0.05 e or more.", "A Bader charge is not an oxidation state: in a salt it's usually smaller, and in an alloy it also counts how the atoms share the space.", "Our own script averages the atoms' charges, and gives any maximum of the density on a bond between two like atoms of a non-metal or metalloid to those atoms.", "The remaining notes are on the crystal's structure and ground state.", "In our tests on five chlorides and bromides, the gap in r²SCAN with a U was up to 1.5 eV too narrow.", "r²SCAN+U+rVV10 can choose the wrong magnetic order, or give one to a crystal that really has none."], "values": {"mean_charges_e": {"K": 0.85, "Fe": 1.25, "Br": -0.7}, "charges_of_unlike_sites_e": {"Br1": -0.72, "Br2": -0.7, "Br3": -0.67}, "mean_basin_volumes_Å3": {"K": 20.7, "Fe": 12.2, "Br": 34.4}}, "structure": {"cell": {"a": 9.162, "b": 4.026, "c": 14.761}, "sites": [["K", "4c", 0.0624, 0.25, 0.1727], ["Fe", "4c", 0.3367, 0.25, 0.9472], ["Br", "4c", 0.222, 0.25, 0.792], ["Br", "4c", 0.3277, 0.25, 0.5071], ["Br", "4c", 0.4765, 0.25, 0.102]], "relaxed_in": "r²SCAN+U+rVV10 (U = 2.5 eV on Fe)", "starting_structure": "a calculated one from the Materials Project"}, "ground_state": {"method": "r²SCAN+U+rVV10", "program": "our DFT code", "energy_above_hull_meV_per_atom": 0, "magnetic_order": "antiferromagnetic"}, "run_times": {"this_property": ["Our DFT code, r²SCAN+U+rVV10 single point with Bader charges (20 atoms, 72 k-points, spin-polarised): 59 s on 16 vCPUs (AMD EPYC)."]}}